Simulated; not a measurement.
{"formula": "K8HBr3Cl4", "space_group": "R-3m", "property": "electric field gradients and quadrupole couplings", "method": {"name": "r²SCAN+rVV10", "program": "dft", "known_error": "In our tests on 74 crystals, 83 quadrupole couplings of various elements lay typically 10% from the measured ones, and within 25% four times in five, though small ones can be far off."}, "notes": ["The gradients are for atoms at rest. Vzz is the tensor's principal value of largest size. A coupling is the size of eQVzz/h, for the isotope's tabulated quadrupole moment Q (Stone, IAEA, INDC(NDS)-0833, 2021). A site's number counts its element's sites in the structure's order.", "Our tests had no ²H.", "The remaining notes are on the crystal's structure and ground state.", "The gap in r²SCAN+rVV10 is typically 20 to 30% too narrow, by our tests."], "structure": {"cell": {"a": 8.938, "c": 21.878}, "sites": [["K", "6c", 0, 0, 0.2457], ["K", "18h", 0.1607, 0.8393, 0.0844], ["H", "3a", 0, 0, 0], ["Br", "9e", 0.5, 0, 0], ["Cl", "3b", 0, 0, 0.5], ["Cl", "9d", 0.5, 0, 0.5]], "relaxed_in": "r²SCAN+rVV10", "starting_structure": "a calculated one from the Alexandria database"}, "values": {"sites": {"K1": {"Vzz_1e21_V_per_m2": 0.057, "asymmetry": 0.0, "isotope": "39K", "quadrupole_coupling_size_MHz": 0.083, "highest_NQR_line_MHz": 0.041}, "K2": {"Vzz_1e21_V_per_m2": 0.53, "asymmetry": 0.1, "isotope": "39K", "quadrupole_coupling_size_MHz": 0.775, "highest_NQR_line_MHz": 0.388}, "H": {"Vzz_1e21_V_per_m2": 0.006, "asymmetry": 0.0, "isotope": "2H", "quadrupole_coupling_size_MHz": 0.0004, "highest_NQR_line_MHz": 0.0003}, "Br": {"Vzz_1e21_V_per_m2": -1.24, "asymmetry": 0.09, "isotope": "79Br", "quadrupole_coupling_size_MHz": 9.28, "highest_NQR_line_MHz": 4.65}, "Cl1": {"Vzz_1e21_V_per_m2": -0.57, "asymmetry": 0.0, "Vzz_axis": "along c", "isotope": "35Cl", "quadrupole_coupling_size_MHz": 1.12, "highest_NQR_line_MHz": 0.559}, "Cl2": {"Vzz_1e21_V_per_m2": 0.54, "asymmetry": 0.03, "Vzz_axis": "at 53° to its shortest bond (to K)", "isotope": "35Cl", "quadrupole_coupling_size_MHz": 1.06, "highest_NQR_line_MHz": 0.53}}}, "ground_state": {"method": "r²SCAN+rVV10", "program": "dft", "energy_above_hull_meV_per_atom": 18, "magnetic_order": "none"}, "notes_on_the_results": {"notes": ["By Löwdin's projections, Cl1's p orbital along the axis of Vzz holds 1.94 electrons, and the two across it 1.93 each on average; Cl2's p orbital along the axis of Vzz holds 1.93 electrons, and the two across it 1.94 each on average. These counts move charge from anions to cations, so they compare only between sites with like neighbours, and to about 0.03 electron. In our tests an imbalance of under 0.2 electron followed the gradient poorly."]}, "run_times": {"this_property": ["r²SCAN+rVV10 single point with electric field gradients (16 atoms, 108 k-points): 11 s on 16 vCPUs (Intel Xeon).", "r²SCAN+rVV10 single point (16 atoms, 108 k-points): 5 s on 16 vCPUs (AMD EPYC).", "Together these used 4.3 vCPU-minutes."]}}